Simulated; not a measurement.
{"formula": "Li2Ba4Cd3As6", "space_group": "Cmcm", "property": "effective masses", "method": {"name": "r²SCAN+rVV10 without spin–orbit coupling or phonons, as the bare bands' conductivity masses, averaged over each edge's carriers at 300 K", "program": "The DFT code and BoltzTraP2 26.3.1", "known_error": "In our tests against HSE06 with spin–orbit coupling, r²SCAN's mean masses were 8% off for the electrons of 12 semiconductors and 13% off for the holes of nine, which were mostly too light."}, "notes": ["A carrier's mass is the harmonic mean over directions.", "The distance to the next band is the least at one k-point, among the states within 0.1 eV of the edge.", "Coordinates of k are in the reciprocal axes of the conventional cell."], "caution": "The crystal's structure or ground state is in some doubt; see the notes after the results.", "values": {"electron_mass_mₑ": 0.54, "electron_masses_by_direction_mₑ": {"along a": 0.41, "along b": 0.58, "along c": 0.72}, "electron_density_of_states_mass_mₑ": 0.93, "effective_density_of_conduction_states_at_300_K_per_cm3": 2.3e+19, "conduction_bottom_at": "near k = (0, 0.57, 0)", "distance_to_the_next_conduction_band_eV": 0.0, "hole_mass_mₑ": 0.52, "hole_masses_by_direction_mₑ": {"along a": 0.23, "along b": 0.78, "along c": 8.4}, "hole_density_of_states_mass_mₑ": 1.1, "effective_density_of_valence_states_at_300_K_per_cm3": 2.9e+19, "valence_top_at": "zone-boundary point k = (0, 1, 0)", "distance_to_the_next_valence_band_eV": 0.0}, "structure": {"cell": {"a": 4.599, "b": 20.322, "c": 17.131}, "sites": [["Li", "4c", 0, 0.0639, 0.25], ["Li", "4c", 0, 0.3505, 0.25], ["Ba", "8f", 0, 0.3268, 0.5696], ["Ba", "8f", 0, 0.4836, 0.1217], ["Cd", "4c", 0, 0.2041, 0.25], ["Cd", "8f", 0, 0.1488, 0.6235], ["As", "4c", 0, 0.6201, 0.25], ["As", "4c", 0, 0.9319, 0.25], ["As", "8f", 0, 0.0606, 0.0129], ["As", "8f", 0, 0.2809, 0.1177]], "relaxed_in": "r²SCAN+rVV10", "starting_structure": "a calculated one from the Materials Project"}, "ground_state": {"method": "r²SCAN+rVV10", "program": "dft", "energy_above_hull_meV_per_atom": 0, "magnetic_order": "none"}, "notes_on_the_results": {"notes": ["The remaining notes are on the crystal's structure and ground state.", "At its size, the gap in r²SCAN+rVV10 is typically 20 to 40% too narrow, by our tests, and can be under half the real one."]}, "run_times": {"this_property": ["r²SCAN+rVV10 single point with band energies, 7 runs (30 atoms, 40 k-points): from 15 s (bands at 1 k-point) to 2.2 min (bands at 148 k-points) on 16 vCPUs (AMD EPYC), summing to 8.8 min.", "BoltzTraP2, band interpolation and Boltzmann transport (30 atoms, 9 bands, 343 irreducible k-points): 7 s on 4 vCPUs (Intel Xeon).", "Together these used 2.3 vCPU-hours."]}}